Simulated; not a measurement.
{"formula": "LaZn3Ga3", "space_group": "P2_1/m", "property": "plasma frequency and Fermi velocity", "method": {"name": "r²SCAN", "program": "The DFT code and BoltzTraP2 26.3.1", "known_error": "In our tests on 28 metals, its plasma frequencies missed the measured ones by 13% in the median and were mostly too high, most of all in the magnets Fe and FeSn, at 1.7 and 2.6 times the measured."}, "notes": ["BoltzTraP2 interpolated the bands from 4372 irreducible k-points. The sums over the Fermi surface are at 300 K, without spin–orbit coupling. The plasma frequency is Drude's, unscreened. All electrons are taken to have one mean free path λ, which isn't calculated. Correlations that make electrons heavier are left out."], "values": {"plasma_frequency_eV": 3.85, "rms_fermi_velocity_1e5_m_per_s": 6.26, "resistivity_times_mean_free_path_1e-16_ohm_m2": 22.2, "lowest_plasma_frequency_eV": 3.11, "highest_plasma_frequency_eV": 4.31, "resistivity_times_mean_free_path_along_best_axis_1e-16_ohm_m2": 18.6, "resistivity_times_mean_free_path_along_worst_axis_1e-16_ohm_m2": 30.9}, "structure": {"cell": {"a": 7.179, "b": 4.309, "c": 9.156, "beta": 112.34}, "sites": [["La", "2e", 0.137, 0.25, 0.2397], ["Zn", "2e", 0.2422, 0.25, 0.8794], ["Zn", "2e", 0.4562, 0.25, 0.6781], ["Zn", "2e", 0.5566, 0.25, 0.1677], ["Ga", "2e", 0.0412, 0.25, 0.5809], ["Ga", "2e", 0.6379, 0.25, 0.4852], ["Ga", "2e", 0.7174, 0.25, 0.9555]], "relaxed_in": "r²SCAN", "starting_structure": "a calculated one from the Alexandria database"}, "ground_state": {"method": "r²SCAN", "program": "dft", "energy_above_hull_meV_per_atom": 65, "magnetic_order": "none"}, "notes_on_the_results": {"notes": ["The plasma frequency is 4.31 eV at 9° from a, 4.03 along b and 3.11 at 9° from the normal to the ab plane, with a root mean square of 3.85. On their own k-mesh, these sums have 0.27 states per eV and atom at the Fermi level.", "The resistivity times λ is 18.6 × 10⁻¹⁶ Ω m² at 11° from a, 20.4 along b and 30.9 at 11° from the normal to the ab plane, with a harmonic mean of 22.2."]}, "run_times": {"this_property": ["r²SCAN single point with band energies, 10 runs (14 atoms, 192 k-points): from 19 s (bands at 84 k-points) to 97 s (bands at 2,186 k-points) on 16 vCPUs, summing to 8.9 min.", "BoltzTraP2, band interpolation and Boltzmann transport, 4 runs (14 atoms): from 4 s (6 bands, 84 irreducible k-points) to 14 s (7 bands, 1,562 irreducible k-points) on 4 vCPUs (AMD EPYC), summing to 28 s.", "BoltzTraP2, band interpolation and Boltzmann transport (14 atoms, 7 bands, 4,372 irreducible k-points): 46 s on 32 vCPUs (Intel Xeon).", "Together these used 2.8 vCPU-hours."]}}